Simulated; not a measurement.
{"formula": "Cs4Ge(P2Se6)2", "space_group": "Pca2_1", "property": "the band gap in LAK, TASK, mTASK or HLE17, semilocal stand-ins for a hybrid", "method": {"name": "a meta-GGA made for gaps, starting from the crystal as relaxed in r²SCAN+rVV10", "program": "VASP 6.6.1", "settings": {"functional": "HLE17"}, "run_in": "HLE17", "in_general": "Each meta-GGA is self-consistent on the ground state's structure and magnetic order, without spin–orbit coupling. Against measured gaps, our mean signed errors for s–p semiconductors and for insulators over 4.5 eV were: TASK +0.1 and −0.5 eV, mTASK +0.4 and +0.5, LAK −0.2 and −2.4, HLE17 −0.3 and −1.7, and r²SCAN −0.6 and −2.5. All were low for oxides with empty d shells, and TASK averaged −0.7 in oxides and fluorides. VASP gives the levels, and our own scripts find the band edges. Any check in GPAW calls Libxc through a wrapper of our own for LAK and HLE17, and makes some of its PAW files afresh.", "caveats": ["HLE17's authors scaled its exchange and correlation empirically, partly to match semiconductors' measured band gaps, and this crystal may have been among those used."]}, "structure": {"cell": {"a": 14.257, "b": 7.589, "c": 24.61}, "sites": [["Cs", "4a", 0.035, 0.2347, 0], ["Cs", "4a", 0.124, 0.27, 0.3919], ["Cs", "4a", 0.1737, 0.6828, 0.1259], ["Cs", "4a", 0.1797, 0.7176, 0.7652], ["Ge", "4a", 0.0774, 0.1681, 0.6917], ["P", "4a", 0.0466, 0.726, 0.3038], ["P", "4a", 0.1002, 0.2267, 0.8372], ["P", "4a", 0.1074, 0.3346, 0.5562], ["P", "4a", 0.2069, 0.1105, 0.5766], ["Se", "4a", 0.0169, 0.7556, 0.0162], ["Se", "4a", 0.0557, 0.945, 0.2386], ["Se", "4a", 0.0591, 0.4791, 0.2613], ["Se", "4a", 0.0697, 0.4389, 0.6422], ["Se", "4a", 0.1041, 0.9384, 0.6283], ["Se", "4a", 0.1053, 0.9788, 0.8778], ["Se", "4a", 0.1347, 0.458, 0.8826], ["Se", "4a", 0.1408, 0.7798, 0.3685], ["Se", "4a", 0.1821, 0.1958, 0.1292], ["Se", "4a", 0.1889, 0.5322, 0.5166], ["Se", "4a", 0.1941, 0.2216, 0.759], ["Se", "4a", 0.2391, 0.9835, 0.5023]], "relaxed_in": "r²SCAN+rVV10", "starting_structure": "a measured one from the Crystallography Open Database"}, "values": {"band_gap_in_HLE17_in_eV": 1.39, "excess_of_the_least_direct_gap_over_the_band_gap_in_HLE17_in_eV": 0}, "notes_on_the_results": {"notes": ["Band gap in HLE17, by VASP, on the structure that r²SCAN+rVV10 gave: 1.39 eV, direct, at Γ.", "Band gap in r²SCAN+rVV10 itself, by our DFT code in the ground state: 1.56 eV, direct, at Γ."]}, "run_times": {"this_calculation": ["VASP, HLE17 ground state and band-edge search (84 atoms, 6 k-points): 4.3 h on 60 vCPUs (Intel Xeon)."]}}